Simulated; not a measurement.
{"material": "amorphous AlLuO₃ on SiGe", "family": "amorphous insulators on silicon, germanium and other cubic channels", "design": {"channel": "SiGe", "host": "Lu", "guest": "Al", "share": 0.5, "nitrogen": 0}, "what": "one periodic stack of amorphous AlLuO₃ and SiGe(001), with two interfaces", "formula": "Al26Lu26Ge44O94Si44", "method": "A stack is periodic, with two abrupt interfaces on SiGe(001), and has no native oxide, interlayer, hydrogen or fixed charge. The insulator has just enough extra anions to take the electrons of the faces' cut bonds. The channel is an unstrained, ordered cell of eight atoms, and not a random alloy. The insulator was melted and quenched between the faces by the learned potential PET-MAD, with every mass set to 25 u, under restraints that keep the channel whole, its back bonds free of anions, the anions apart and the film unpolarised. Then r²SCAN relaxed it for up to about eight steps at one k-point, with the channel's inner planes held, and lined up the two sides by the potentials at their atoms. The insulator's edges are medians over 6 cells of the glass alone, which PET-MAD quenched and r²SCAN relaxed. They are from PBE0 with 1/ε∞ of exact exchange, in one snapshot of PET-MAD's zero-point and 300 K vibrations. The channel's edges are HSE06's at r²SCAN's lattice, with the valence edge raised as spin–orbit coupling raises r²SCAN's. The code is our DFT code, but for the channel's lattice and spin–orbit shift and the glass's ε∞, which are VASP's.", "check_against_measurements": {"summary": "This method failed its check, against internal photoemission from one group on 12 channels and photoemission from seven groups on silicon. Between channels, a change in the insulator's conduction edge over the channel's valence edge was 0.68 eV off (root mean square), where 0.5 was allowed and predicting no change gives 0.70. A change of insulator was 0.69 eV off for electrons, against 0.64, and 0.87 for holes, against 0.92. Without silica, both were about twice as far off as predicting no change. Against internal photoemission, the conduction edges of insulators other than silica lay 0.5 eV too low on silicon, on average, and 0.5 eV too high on germanium. Barriers for holes were 0.7 eV too high on average, and Al₂O₃'s and HfO₂'s on silicon 0.9 to 2.3 eV too high. Nine of the alloy channels weren't compared, SiGe among them. The channel's gap, which the barrier for electrons subtracts, is unchecked, as are the density, the permittivity and the bonds.", "properties": {}}, "caveats": ["The potential feels no long-range field, and it sets where the ions near the interface end up, and so the interface's dipole. Melting eight pairs again in r²SCAN moved their mean barriers by up to 0.7 eV, and the standard errors leave that out.", "A stack has a gap if r²SCAN gives it over 0.3 eV at its one k-point. The others are averaged in, and the mean is unsound if they are the majority.", "By our own rule, a cell is partly crystallised if its cations' strongest Bragg peak is over half a perfect crystal's. Glassy ones have 0.15 to 0.4 of it, and some lie between.", "The hybrid's gaps of these glasses can miss those of real films by about 2 eV either way. Silica's is 9.9 eV against a measured 8.9 (Afanas'ev and Stesmans, 2000)."], "this_stack": {"electron_barrier_ev": 2.536, "hole_barrier_ev": 2.98, "r2scan_gap_at_one_k_point_ev": 1.118}, "mean_of_all_stacks": {"electron_barrier_ev": 2.439, "hole_barrier_ev": 3.077, "percent_with_a_gap": 90.0}, "partly_crystallised": false, "strongest_bragg_peak_of_the_cations": 0.202, "mean_atom_of_the_channel_faces": {"bonds_to_insulator_anions": 2.0, "bonds_to_insulator_cations": 0.0, "bonds_along_the_face": 0.0, "share_with_under_four_bonds": 0.062}, "largest_force_left_ev_angstrom": 1.191, "quench_ps": 13.8, "structure_from_learned_potential": {"lattice_angstrom": [[11.106, 0.0, 0.0], [0.0, 11.106, 0.0], [0.0, 0.0, 30.946]], "sites_fractional": [["Si", 0.0224, 0.0221, 0.4523], ["Ge", 0.2205, 0.2356, 0.4401], ["Si", 0.02, 0.5256, 0.445], ["Ge", 0.238, 0.7444, 0.4446], ["Si", 0.4988, 0.0353, 0.4566], ["Ge", 0.7118, 0.25, 0.4372], ["Si", 0.5409, 0.547, 0.4753], ["Ge", 0.7582, 0.7402, 0.4621], ["Si", 0.1085, 0.378, 0.3991], ["Ge", 0.3784, 0.126, 0.4018], ["Si", 0.1175, 0.8845, 0.4021], ["Ge", 0.3972, 0.6098, 0.4096], ["Si", 0.5986, 0.3995, 0.4003], ["Ge", 0.8769, 0.1259, 0.4057], ["Si", 0.6167, 0.8719, 0.415], ["Ge", 0.8733, 0.6361, 0.4037], ["Si", 0.9944, 0.2473, 0.3573], ["Ge", 0.2487, 0.0015, 0.3581], ["Si", 0.002, 0.7524, 0.3584], ["Ge", 0.2518, 0.5015, 0.3602], ["Si", 0.5014, 0.2543, 0.3576], ["Ge", 0.743, 0.9931, 0.3634], ["Si", 0.5043, 0.7519, 0.3629], ["Ge", 0.7483, 0.5033, 0.3592], ["Si", 0.1223, 0.125, 0.314], ["Ge", 0.3778, 0.375, 0.314], ["Si", 0.1223, 0.625, 0.314], ["Ge", 0.3778, 0.875, 0.314], ["Si", 0.6223, 0.125, 0.314], ["Ge", 0.8778, 0.375, 0.314], ["Si", 0.6223, 0.625, 0.314], ["Ge", 0.8778, 0.875, 0.314], ["Si", 0.0027, 0.0, 0.2692], ["Ge", 0.2472, 0.25, 0.2692], ["Si", 0.0027, 0.5, 0.2692], ["Ge", 0.2472, 0.75, 0.2692], ["Si", 0.5027, 0.0, 0.2692], ["Ge", 0.7472, 0.25, 0.2692], ["Si", 0.5027, 0.5, 0.2692], ["Ge", 0.7472, 0.75, 0.2692], ["Si", 0.1223, 0.375, 0.2243], ["Ge", 0.3778, 0.125, 0.2243], ["Si", 0.1223, 0.875, 0.2243], ["Ge", 0.3778, 0.625, 0.2243], ["Si", 0.6223, 0.375, 0.2243], ["Ge", 0.8778, 0.125, 0.2243], ["Si", 0.6223, 0.875, 0.2243], ["Ge", 0.8778, 0.625, 0.2243], ["Si", 0.0027, 0.25, 0.1794], ["Ge", 0.2472, 0.0, 0.1794], ["Si", 0.0027, 0.75, 0.1794], ["Ge", 0.2472, 0.5, 0.1794], ["Si", 0.5027, 0.25, 0.1794], ["Ge", 0.7472, 0.0, 0.1794], ["Si", 0.5027, 0.75, 0.1794], ["Ge", 0.7472, 0.5, 0.1794], ["Si", 0.1223, 0.125, 0.1346], ["Ge", 0.3778, 0.375, 0.1346], ["Si", 0.1223, 0.625, 0.1346], ["Ge", 0.3778, 0.875, 0.1346], ["Si", 0.6223, 0.125, 0.1346], ["Ge", 0.8778, 0.375, 0.1346], ["Si", 0.6223, 0.625, 0.1346], ["Ge", 0.8778, 0.875, 0.1346], ["Si", 0.012, 0.9953, 0.0916], ["Ge", 0.2525, 0.2468, 0.0877], ["Si", 0.0075, 0.4986, 0.0879], ["Ge", 0.2508, 0.7442, 0.0879], ["Si", 0.5069, 0.998, 0.088], ["Ge", 0.7505, 0.2467, 0.0888], ["Si", 0.5063, 0.4931, 0.0912], ["Ge", 0.7457, 0.7522, 0.0909], ["Si", 0.1321, 0.3757, 0.0411], ["Ge", 0.3923, 0.1254, 0.042], ["Si", 0.1266, 0.873, 0.0443], ["Ge", 0.3852, 0.6122, 0.0455], ["Si", 0.619, 0.3679, 0.0448], ["Ge", 0.8974, 0.1262, 0.0484], ["Si", 0.6258, 0.8724, 0.0423], ["Ge", 0.881, 0.6335, 0.0483], ["Si", 0.0379, 0.224, 0.0008], ["Ge", 0.2505, 0.0069, 0.9989], ["Si", 0.9869, 0.7657, 0.0016], ["Ge", 0.2862, 0.472, 0.9936], ["Si", 0.4981, 0.2581, 0.9937], ["Ge", 0.7904, 0.981, 0.0053], ["Si", 0.524, 0.7178, 0.0027], ["Ge", 0.7379, 0.5157, 0.0081], ["O", 0.3391, 0.1974, 0.6398], ["O", 0.543, 0.1756, 0.844], ["O", 0.3976, 0.358, 0.9801], ["Lu", 0.8632, 0.1854, 0.8257], ["Al", 0.6269, 0.4548, 0.6176], ["O", 0.718, 0.378, 0.6527], ["Lu", 0.4935, 0.7653, 0.7195], ["O", 0.1928, 0.1063, 0.5874], ["O", 0.4131, 0.0139, 0.4981], ["Lu", 0.8622, 0.4151, 0.7566], ["O", 0.4826, 0.5117, 0.6318], ["O", 0.7557, 0.314, 0.4865], ["O", 0.2403, 0.806, 0.4998], ["O", 0.4458, 0.7485, 0.9598], ["O", 0.9215, 0.9889, 0.835], ["O", 0.9858, 0.5424, 0.7928], ["O", 0.5677, 0.5824, 0.7158], ["Al", 0.2143, 0.9911, 0.8924], ["Al", 0.4294, 0.9076, 0.6239], ["O", 0.2529, 0.3208, 0.8086], ["Lu", 0.3232, 0.5227, 0.6848], ["Lu", 0.8065, 0.4807, 0.526], ["O", 0.4982, 0.8516, 0.8874], ["O", 0.7458, 0.2404, 0.8896], ["O", 0.5033, 0.8326, 0.5745], ["O", 0.2694, 0.3493, 0.4747], ["Al", 0.6139, 0.946, 0.5725], ["O", 0.3497, 0.3487, 0.724], ["Lu", 0.1062, 0.5156, 0.6065], ["Al", 0.3368, 0.5012, 0.89], ["Lu", 0.0886, 0.15, 0.7443], ["Lu", 0.3535, 0.2122, 0.8533], ["O", 0.7341, 0.1192, 0.7799], ["Lu", 0.894, 0.3058, 0.6214], ["O", 0.9952, 0.7202, 0.6308], ["Lu", 0.5864, 0.6587, 0.9062], ["Lu", 0.0972, 0.6553, 0.9022], ["O", 0.2093, 0.5419, 0.8573], ["O", 0.8017, 0.376, 0.8233], ["Lu", 0.0403, 0.7295, 0.5224], ["O", 0.2386, 0.0352, 0.749], ["O", 0.4243, 0.3736, 0.8822], ["O", 0.6836, 0.3502, 0.7381], ["Lu", 0.2928, 0.6938, 0.8175], ["Lu", 0.3657, 0.7145, 0.5484], ["Al", 0.0021, 0.6285, 0.6786], ["O", 0.6955, 0.0475, 0.5399], ["Lu", 0.6453, 0.2315, 0.5341], ["O", 0.7874, 0.0633, 0.9564], ["O", 0.0055, 0.2636, 0.8703], ["O", 0.2579, 0.5243, 0.9403], ["O", 0.3301, 0.7203, 0.6864], ["Al", 0.372, 0.8292, 0.9187], ["O", 0.8541, 0.2177, 0.6883], ["O", 0.9693, 0.4789, 0.4899], ["Al", 0.221, 0.2655, 0.5992], ["Lu", 0.382, 0.1624, 0.7093], ["O", 0.2862, 0.8759, 0.5924], ["O", 0.424, 0.6255, 0.8738], ["O", 0.9906, 0.281, 0.7805], ["Lu", 0.6098, 0.36, 0.8516], ["Lu", 0.24, 0.9914, 0.5351], ["O", 0.7251, 0.5622, 0.7753], ["O", 0.5418, 0.317, 0.5934], ["O", 0.914, 0.6284, 0.5572], ["O", 0.7859, 0.9471, 0.6864], ["O", 0.3524, 0.5194, 0.5512], ["O", 0.3637, 0.8327, 0.7709], ["O", 0.6295, 0.628, 0.9805], ["Al", 0.9884, 0.8471, 0.8252], ["Al", 0.678, 0.1273, 0.9206], ["O", 0.2689, 0.4147, 0.6263], ["O", 0.7001, 0.0003, 0.887], ["O", 0.615, 0.9301, 0.8054], ["O", 0.1362, 0.5444, 0.6743], ["O", 0.5608, 0.1898, 0.6778], ["Al", 0.6266, 0.8863, 0.8584], ["O", 0.9286, 0.5061, 0.6362], ["O", 0.0741, 0.3303, 0.5936], ["O", 0.9969, 0.2616, 0.952], ["Al", 0.4936, 0.1881, 0.6253], ["O", 0.7565, 0.6898, 0.6573], ["O", 0.5012, 0.4207, 0.7949], ["O", 0.4551, 0.0875, 0.7698], ["O", 0.8896, 0.863, 0.9791], ["O", 0.3406, 0.9812, 0.6686], ["O", 0.2301, 0.1622, 0.9014], ["O", 0.7129, 0.7547, 0.8684], ["Al", 0.7062, 0.8435, 0.6547], ["O", 0.9589, 0.9521, 0.4912], ["O", 0.1684, 0.6803, 0.5731], ["Lu", 0.2115, 0.8534, 0.7105], ["Al", 0.0766, 0.1787, 0.9111], ["Lu", 0.877, 0.9876, 0.5594], ["Al", 0.2134, 0.0544, 0.6417], ["Al", 0.0009, 0.6816, 0.7652], ["O", 0.744, 0.8874, 0.5995], ["O", 0.8891, 0.5904, 0.719], ["O", 0.783, 0.3234, 0.5664], ["O", 0.3076, 0.5638, 0.7673], ["O", 0.6856, 0.5767, 0.4755], ["O", 0.2368, 0.8123, 0.8881], ["O", 0.0578, 0.0184, 0.9075], ["O", 0.8155, 0.4423, 0.9687], ["Lu", 0.82, 0.6066, 0.8372], ["Al", 0.5905, 0.0868, 0.7998], ["O", 0.1362, 0.109, 0.4715], ["O", 0.0618, 0.7371, 0.7178], ["O", 0.9697, 0.0129, 0.7411], ["O", 0.564, 0.1885, 0.9545], ["O", 0.9677, 0.5222, 0.8799], ["Lu", 0.0796, 0.41, 0.83], ["Al", 0.6998, 0.2649, 0.6909], ["O", 0.293, 0.0145, 0.8409], ["O", 0.1257, 0.1476, 0.6783], ["O", 0.5135, 0.046, 0.6018], ["O", 0.1392, 0.122, 0.988], ["O", 0.6827, 0.7856, 0.7322], ["O", 0.2997, 0.9596, 0.9447], ["Al", 0.7336, 0.6445, 0.7155], ["Al", 0.8432, 0.6264, 0.6107], ["Lu", 0.791, 0.9331, 0.757], ["O", 0.473, 0.6618, 0.4942], ["O", 0.5131, 0.4168, 0.4989], ["Al", 0.3421, 0.9837, 0.7878], ["O", 0.6953, 0.5117, 0.8847], ["O", 0.9109, 0.1105, 0.6063], ["O", 0.885, 0.7719, 0.7901], ["O", 0.0584, 0.6898, 0.9668], ["Al", 0.1194, 0.8126, 0.6076], ["O", 0.1134, 0.7674, 0.8026], ["Al", 0.6013, 0.475, 0.7558], ["Lu", 0.8644, 0.3837, 0.9088], ["Lu", 0.8828, 0.9341, 0.9045], ["O", 0.5973, 0.1469, 0.4653], ["Al", 0.348, 0.4131, 0.776], ["O", 0.1153, 0.9227, 0.6517], ["Al", 0.3993, 0.4234, 0.5948], ["Lu", 0.9396, 0.043, 0.6698], ["O", 0.5459, 0.8528, 0.6604], ["O", 0.9665, 0.7784, 0.8765], ["Al", 0.3588, 0.3942, 0.5155], ["O", 0.0525, 0.8881, 0.5627], ["O", 0.3362, 0.2952, 0.5589], ["O", 0.1142, 0.6371, 0.461], ["O", 0.712, 0.5521, 0.5853]]}, "structure_after_r2scan": {"lattice_angstrom": [[11.106, 0.0, 0.0], [0.0, 11.106, 0.0], [0.0, 0.0, 30.946]], "sites_fractional": [["Si", 0.0215, 0.0352, 0.4532], ["Ge", 0.2249, 0.2425, 0.4415], ["Si", 0.0175, 0.5321, 0.4448], ["Ge", 0.2249, 0.7603, 0.4439], ["Si", 0.5015, 0.0344, 0.456], ["Ge", 0.7182, 0.2457, 0.4378], ["Si", 0.5625, 0.499, 0.4654], ["Ge", 0.7548, 0.7404, 0.4648], ["Si", 0.1065, 0.3783, 0.4013], ["Ge", 0.3783, 0.129, 0.4029], ["Si", 0.1092, 0.8943, 0.4017], ["Ge", 0.3797, 0.6406, 0.4107], ["Si", 0.6089, 0.3942, 0.3996], ["Ge", 0.8784, 0.1283, 0.4046], ["Si", 0.6181, 0.8719, 0.4159], ["Ge", 0.8702, 0.6393, 0.4046], ["Si", 0.9962, 0.2497, 0.3569], ["Ge", 0.2493, 0.0036, 0.3581], ["Si", 0.0005, 0.7528, 0.3585], ["Ge", 0.2518, 0.4996, 0.3624], ["Si", 0.4994, 0.2537, 0.3576], ["Ge", 0.7435, 0.992, 0.3633], ["Si", 0.5096, 0.7562, 0.3627], ["Ge", 0.7518, 0.5062, 0.3582], ["Si", 0.1223, 0.125, 0.314], ["Ge", 0.3778, 0.375, 0.314], ["Si", 0.1223, 0.625, 0.314], ["Ge", 0.3778, 0.875, 0.314], ["Si", 0.6223, 0.125, 0.314], ["Ge", 0.8778, 0.375, 0.314], ["Si", 0.6223, 0.625, 0.314], ["Ge", 0.8778, 0.875, 0.314], ["Si", 0.0027, 0.0, 0.2692], ["Ge", 0.2472, 0.25, 0.2692], ["Si", 0.0027, 0.5, 0.2692], ["Ge", 0.2472, 0.75, 0.2692], ["Si", 0.5027, 0.0, 0.2692], ["Ge", 0.7472, 0.25, 0.2692], ["Si", 0.5027, 0.5, 0.2692], ["Ge", 0.7472, 0.75, 0.2692], ["Si", 0.1223, 0.375, 0.2243], ["Ge", 0.3778, 0.125, 0.2243], ["Si", 0.1223, 0.875, 0.2243], ["Ge", 0.3778, 0.625, 0.2243], ["Si", 0.6223, 0.375, 0.2243], ["Ge", 0.8778, 0.125, 0.2243], ["Si", 0.6223, 0.875, 0.2243], ["Ge", 0.8778, 0.625, 0.2243], ["Si", 0.0027, 0.25, 0.1794], ["Ge", 0.2472, 0.0, 0.1794], ["Si", 0.0027, 0.75, 0.1794], ["Ge", 0.2472, 0.5, 0.1794], ["Si", 0.5027, 0.25, 0.1794], ["Ge", 0.7472, 0.0, 0.1794], ["Si", 0.5027, 0.75, 0.1794], ["Ge", 0.7472, 0.5, 0.1794], ["Si", 0.1223, 0.125, 0.1346], ["Ge", 0.3778, 0.375, 0.1346], ["Si", 0.1223, 0.625, 0.1346], ["Ge", 0.3778, 0.875, 0.1346], ["Si", 0.6223, 0.125, 0.1346], ["Ge", 0.8778, 0.375, 0.1346], ["Si", 0.6223, 0.625, 0.1346], ["Ge", 0.8778, 0.875, 0.1346], ["Si", 0.0087, 0.9972, 0.0909], ["Ge", 0.2546, 0.2443, 0.0877], ["Si", 0.0075, 0.4981, 0.0887], ["Ge", 0.2495, 0.745, 0.0886], ["Si", 0.5062, 0.9985, 0.0885], ["Ge", 0.7498, 0.2467, 0.0886], ["Si", 0.5058, 0.4914, 0.0909], ["Ge", 0.7482, 0.75, 0.092], ["Si", 0.1307, 0.3726, 0.0421], ["Ge", 0.392, 0.1221, 0.0404], ["Si", 0.1253, 0.8727, 0.0444], ["Ge", 0.3821, 0.6121, 0.0461], ["Si", 0.6179, 0.3653, 0.0437], ["Ge", 0.8888, 0.1223, 0.0456], ["Si", 0.6263, 0.8699, 0.0445], ["Ge", 0.8829, 0.6328, 0.0485], ["Si", 0.039, 0.2175, 0.0025], ["Ge", 0.2508, 0.9995, 0.998], ["Si", 0.9851, 0.768, 0.002], ["Ge", 0.2835, 0.4696, 0.9953], ["Si", 0.4951, 0.2573, 0.9918], ["Ge", 0.779, 0.9761, 0.0026], ["Si", 0.5249, 0.7182, 0.0053], ["Ge", 0.7397, 0.5141, 0.0098], ["O", 0.3446, 0.193, 0.6421], ["O", 0.5532, 0.1656, 0.8548], ["O", 0.393, 0.3572, 0.9797], ["Lu", 0.8631, 0.1765, 0.8309], ["Al", 0.6275, 0.429, 0.6217], ["O", 0.726, 0.3514, 0.6529], ["Lu", 0.4953, 0.7536, 0.7221], ["O", 0.2046, 0.097, 0.5885], ["O", 0.4145, 0.0152, 0.4975], ["Lu", 0.8706, 0.408, 0.7608], ["O", 0.4875, 0.4849, 0.6386], ["O", 0.7638, 0.3107, 0.4864], ["O", 0.2514, 0.8032, 0.4992], ["O", 0.4529, 0.7526, 0.962], ["O", 0.9349, 0.9853, 0.8333], ["O", 0.9954, 0.5387, 0.7953], ["O", 0.5781, 0.5747, 0.7184], ["Al", 0.2176, 0.9831, 0.894], ["Al", 0.4302, 0.8933, 0.6256], ["O", 0.2626, 0.3202, 0.8132], ["Lu", 0.3246, 0.5102, 0.6879], ["Lu", 0.8069, 0.4727, 0.529], ["O", 0.5131, 0.8608, 0.8908], ["O", 0.7495, 0.245, 0.8935], ["O", 0.5039, 0.8216, 0.5723], ["O", 0.2749, 0.3571, 0.4759], ["Al", 0.6157, 0.9343, 0.5742], ["O", 0.3557, 0.343, 0.7279], ["Lu", 0.1088, 0.507, 0.6101], ["Al", 0.3421, 0.5081, 0.8936], ["Lu", 0.0848, 0.1419, 0.7452], ["Lu", 0.36, 0.2111, 0.8584], ["O", 0.7353, 0.1166, 0.7827], ["Lu", 0.9014, 0.2885, 0.6228], ["O", 0.0427, 0.6971, 0.6325], ["Lu", 0.6023, 0.6678, 0.9114], ["Lu", 0.1026, 0.652, 0.9033], ["O", 0.2191, 0.5428, 0.8582], ["O", 0.8076, 0.3722, 0.8266], ["Lu", 0.0421, 0.6955, 0.526], ["O", 0.2445, 0.0367, 0.7503], ["O", 0.431, 0.3829, 0.8836], ["O", 0.6953, 0.346, 0.7388], ["Lu", 0.2911, 0.6957, 0.8173], ["Lu", 0.3641, 0.704, 0.5476], ["Al", 0.0104, 0.613, 0.6805], ["O", 0.6968, 0.035, 0.5412], ["Lu", 0.6537, 0.2209, 0.5352], ["O", 0.7506, 0.0325, 0.9508], ["O", 0.0119, 0.2565, 0.8732], ["O", 0.2528, 0.5233, 0.942], ["O", 0.3302, 0.7093, 0.6895], ["Al", 0.3802, 0.8088, 0.9151], ["O", 0.8654, 0.2024, 0.6913], ["O", 0.9718, 0.5034, 0.493], ["Al", 0.2265, 0.2598, 0.6003], ["Lu", 0.3855, 0.1593, 0.713], ["O", 0.2881, 0.8519, 0.5932], ["O", 0.4227, 0.6452, 0.8856], ["O", 0.9959, 0.2731, 0.7846], ["Lu", 0.6188, 0.365, 0.8561], ["Lu", 0.2407, 0.9843, 0.5348], ["O", 0.7323, 0.5585, 0.7786], ["O", 0.5471, 0.2979, 0.5946], ["O", 0.9038, 0.6218, 0.5633], ["O", 0.7838, 0.9447, 0.6868], ["O", 0.3987, 0.5147, 0.5512], ["O", 0.3665, 0.8349, 0.7721], ["O", 0.6328, 0.63, 0.9835], ["Al", 0.9973, 0.8444, 0.8224], ["Al", 0.661, 0.1252, 0.9126], ["O", 0.273, 0.4125, 0.6256], ["O", 0.7218, 0.0157, 0.8743], ["O", 0.6108, 0.9239, 0.8049], ["O", 0.1356, 0.5148, 0.6812], ["O", 0.5668, 0.176, 0.6814], ["Al", 0.6362, 0.889, 0.8583], ["O", 0.9275, 0.4981, 0.6394], ["O", 0.0782, 0.32, 0.5951], ["O", 0.9952, 0.2557, 0.954], ["Al", 0.4996, 0.1729, 0.6287], ["O", 0.766, 0.6828, 0.6598], ["O", 0.5134, 0.4094, 0.7972], ["O", 0.4567, 0.0983, 0.7772], ["O", 0.8856, 0.8614, 0.9789], ["O", 0.3425, 0.9709, 0.669], ["O", 0.2338, 0.1562, 0.9045], ["O", 0.7321, 0.7691, 0.8747], ["Al", 0.7069, 0.834, 0.6571], ["O", 0.9575, 0.9774, 0.494], ["O", 0.1825, 0.6457, 0.566], ["Lu", 0.2128, 0.847, 0.713], ["Al", 0.08, 0.1689, 0.9143], ["Lu", 0.8801, 0.9717, 0.5602], ["Al", 0.2186, 0.0527, 0.6442], ["Al", 0.0008, 0.6735, 0.764], ["O", 0.7437, 0.8744, 0.6015], ["O", 0.8951, 0.5843, 0.722], ["O", 0.7943, 0.31, 0.5666], ["O", 0.3254, 0.5607, 0.7703], ["O", 0.6856, 0.569, 0.4804], ["O", 0.2403, 0.808, 0.8854], ["O", 0.0587, 0.0096, 0.9087], ["O", 0.8156, 0.4513, 0.9677], ["Lu", 0.8332, 0.6083, 0.8402], ["Al", 0.5949, 0.0839, 0.8055], ["O", 0.1423, 0.1133, 0.471], ["O", 0.0656, 0.7279, 0.7171], ["O", 0.9771, 0.994, 0.7407], ["O", 0.5544, 0.191, 0.9506], ["O", 0.9763, 0.5168, 0.8818], ["Lu", 0.0872, 0.4026, 0.8327], ["Al", 0.7098, 0.2482, 0.6947], ["O", 0.2971, 0.0142, 0.8433], ["O", 0.1285, 0.1442, 0.6793], ["O", 0.5143, 0.0306, 0.6046], ["O", 0.1394, 0.1174, 0.9873], ["O", 0.6867, 0.7819, 0.7323], ["O", 0.2984, 0.9448, 0.9451], ["Al", 0.7399, 0.6386, 0.7195], ["Al", 0.8276, 0.6027, 0.6141], ["Lu", 0.7925, 0.9302, 0.7575], ["O", 0.4544, 0.6037, 0.4658], ["O", 0.527, 0.3856, 0.4973], ["Al", 0.3456, 0.9859, 0.7903], ["O", 0.6971, 0.5228, 0.8845], ["O", 0.9153, 0.0956, 0.6068], ["O", 0.8885, 0.7671, 0.7898], ["O", 0.056, 0.6951, 0.9662], ["Al", 0.1304, 0.8104, 0.6091], ["O", 0.1199, 0.767, 0.7984], ["Al", 0.6117, 0.4673, 0.7582], ["Lu", 0.8763, 0.3778, 0.9118], ["Lu", 0.8814, 0.9217, 0.9019], ["O", 0.6054, 0.141, 0.4648], ["Al", 0.3589, 0.4084, 0.7799], ["O", 0.1178, 0.9215, 0.6516], ["Al", 0.4073, 0.4134, 0.5965], ["Lu", 0.9446, 0.0285, 0.6703], ["O", 0.5458, 0.835, 0.661], ["O", 0.9749, 0.7691, 0.8728], ["Al", 0.3737, 0.3891, 0.5162], ["O", 0.0579, 0.8673, 0.5615], ["O", 0.3376, 0.2949, 0.5594], ["O", 0.1145, 0.6427, 0.4584], ["O", 0.7037, 0.5299, 0.5884]]}, "definitions": "The barrier for holes is the channel's valence edge less the insulator's, and that for electrons is the insulator's conduction edge less the channel's. By our own rule, the glass's valence edge passes over one filled level for every 20 anions, which in oxides usually puts it 0.2 to 0.7 eV under the highest, and with nitrogen can put it further. Its conduction edge passes over up to as many empty levels that are spread over fewer than ten atoms.", "run_times": ["r²SCAN and HSE06 on the channel's crystal in our DFT code (8 atoms): 40 s on 16 vCPUs (AMD EPYC).", "melt, quench and vibrations of the glass with PET-MAD, 6 runs (110 atoms): 2,992 to 3,443 s each on 4 vCPUs (AMD EPYC).", "r²SCAN relaxation of the glass in our DFT code, 6 runs (110 atoms): 153 to 963 s each on 16 vCPUs (AMD EPYC, Intel Xeon).", "levels of the glass in our DFT code, once with HSE06 and twice with dielectric-dependent PBE0, 6 runs (110 atoms): 305 to 1,086 s each on 16 vCPUs (AMD EPYC, Intel Xeon).", "melt and quench of the insulator on the channel with PET-MAD, 10 runs (234 atoms): 744 to 1,373 s each on 16 vCPUs (AMD EPYC, Intel Xeon).", "r²SCAN relaxation of the stack in our DFT code, 10 runs (234 atoms): 183 to 507 s each on 16 vCPUs (AMD EPYC, Intel Xeon)."]}